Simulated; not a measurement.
{"formula": "ZrSnSe3", "space_group": "C2/m", "property": "Bader charges", "method": {"name": "r²SCAN+rVV10, with Bader's analysis of the density", "program": "our DFT code", "known_error": "In our tests on over 100 crystals, our DFT code's and VASP's mean charges of an element differed by 0.01 e in the median, and by about 0.3 e at most, in perchlorates, where our DFT code's match a calculation with all the electrons."}, "notes": ["Sites are numbered by element in the order of the structure's list, and are given only where an element's atoms differ by 0.05 e or more.", "A Bader charge is not an oxidation state: in a salt it's usually smaller, and in an alloy it also counts how the atoms share the space.", "Our own script averages the atoms' charges, and gives any maximum of the density on a bond between two like atoms of a non-metal or metalloid to those atoms.", "The values leave out spin–orbit coupling."], "caution": "The crystal's structure or ground state is in some doubt; see the notes after the results.", "values": {"mean_charges_e": {"Zr": 2.03, "Sn": 0.95, "Se": -0.99}, "charges_of_unlike_sites_e": {"Se1": -0.92, "Se2": -1.07, "Se3": -0.98}, "mean_basin_volumes_Å3": {"Zr": 13.7, "Sn": 28.7, "Se": 32.6}}, "structure": {"cell": {"a": 17.566, "b": 3.862, "c": 10.087, "beta": 122.13}, "sites": [["Zr", "4i", 0.1663, 0, 0.3127], ["Sn", "4i", 0.3691, 0, 0.1746], ["Se", "4i", 0.1737, 0, 0.0424], ["Se", "4i", 0.2036, 0, 0.6033], ["Se", "4i", 0.4517, 0, 0.7917]], "relaxed_in": "r²SCAN+rVV10", "starting_structure": "a calculated one from the Alexandria database"}, "ground_state": {"method": "r²SCAN+rVV10", "program": "our DFT code", "energy_above_hull_meV_per_atom": 84, "magnetic_order": "none"}, "notes_on_the_results": {"notes": ["The basins leave out 3% of the cell, where the density is under 0.001 electrons per bohr³.", "The remaining notes are on the crystal's structure and ground state.", "The crystal lies 84 meV per atom above another structure of this formula, one built by analogy with a form of ZrSnS₃, in space group Pnma.", "At its size, the gap in r²SCAN+rVV10 is typically 20 to 40% too narrow, by our tests, and can be under half the real one."]}, "run_times": {"this_property": ["Our DFT code, r²SCAN+rVV10 single point with Bader charges (10 atoms, 144 k-points): 13 s on 16 vCPUs (AMD EPYC)."]}}